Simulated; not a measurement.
{"formula": "YCuGeTe3", "space_group": "Pnma", "property": "orbital make-up of the electronic states", "method": {"name": "r²SCAN+rVV10, with Löwdin's projections of the states", "program": "our DFT code", "known_error": "In our tests on 61 crystals, our DFT code and VASP agreed within 0.05 eV on a centre and 1 point on a share nine times in ten, but another choice of orbitals often changes a share by 10 to 60% of itself, and typically moves a centre by 0.1 eV, or by 0.3 for an early metal's d and 0.7 for a metal's p."}, "notes": ["Our DFT code projects the states on free atoms' orbitals, made orthogonal by Löwdin's method, and our own script averages over energy, so counts and shares are approximate.", "A shell's centre is the mean energy of the middle 80% of its filled states, over all its element's atoms, and its marks are the means around their 10% and 90% points. Its count includes its share of the bonds, so a formally empty shell has one too.", "Energies are from the valence-band top, and states are counted down to −12 eV, or −17 for Y 4d, Ge 4s, Ge 4p, Te 5s and Te 5p. A shell may have gaps between its marks, so its centre is a mean and needn't be a level. Weight in a distant band can pull a mark far out, and the centre too.", "The shares of the highest filled and the lowest empty state are means over any states that are degenerate with them. Those within 0.3 eV can differ, since a flatter band nearby can outweigh that state.", "The rest of the states lies in shells that aren't named, such as most elements' outer s, or in no orbital, as between the atoms. Most metals' empty p shells aren't projected on, so their neighbours' counts and shares take in part of that weight.", "The d shell of Y is wide enough to take in part of the neighbours' states, so its weight in the filled states can be too high.", "These states are calculated without spin–orbit coupling, which would split Te 5p.", "The remaining notes are on the crystal's structure and ground state.", "r²SCAN+rVV10 puts Cu's and Ag's filled d levels too high, so such a compound's gap is typically 0.6 to 1.1 eV too narrow, and can close."], "structure": {"cell": {"a": 12.436, "b": 4.313, "c": 12.294}, "sites": [["Y", "4c", 0.0365, 0.25, 0.1914], ["Cu", "4c", 0.2643, 0.25, 0.7881], ["Ge", "4c", 0.2281, 0.25, 0.41], ["Te", "4c", 0.0983, 0.25, 0.9376], ["Te", "4c", 0.2883, 0.25, 0.1827], ["Te", "4c", 0.4532, 0.25, 0.871]], "relaxed_in": "r²SCAN+rVV10", "starting_structure": "a calculated one from the Open Quantum Materials Database"}, "values": {"filled_shells": {"Y 4d": {"electrons_per_atom": 1.9, "centre_eV": null, "lower_mark_eV": null, "upper_mark_eV": -0.8}, "Cu 3d": {"electrons_per_atom": 9.7, "centre_eV": -2.93, "lower_mark_eV": -4.0, "upper_mark_eV": -1.5}, "Ge 4s": {"electrons_per_atom": 1.9, "centre_eV": -7.26, "lower_mark_eV": -11.0, "upper_mark_eV": -1.5}, "Ge 4p": {"electrons_per_atom": 2.2, "centre_eV": null, "lower_mark_eV": null, "upper_mark_eV": -1.4}, "Te 5s": {"electrons_per_atom": 1.8, "centre_eV": -11.06, "lower_mark_eV": -12.2, "upper_mark_eV": -7.1}, "Te 5p": {"electrons_per_atom": 4.4, "centre_eV": -2.6, "lower_mark_eV": -4.9, "upper_mark_eV": -0.7}}, "shares_within_0.3_eV_of_the_valence_band_top_percent": {"Te 5p": 70, "Cu 3d": 15, "Y 4d": 6, "Ge 4p": 2, "Ge 4s": 2, "Te 5s": 1, "the rest": 4}, "shares_within_0.3_eV_of_the_conduction_band_bottom_percent": {"Ge 4p": 40, "Y 4d": 29, "Te 5p": 17, "Cu 3d": 3, "Te 5s": 2, "Ge 4s": 1, "the rest": 7}, "shares_of_the_highest_filled_state_percent": {"Te 5p": 72, "Cu 3d": 15, "Y 4d": 4, "Ge 4s": 2, "Ge 4p": 2, "the rest": 5}, "shares_of_the_lowest_empty_state_percent": {"Ge 4p": 45, "Y 4d": 25, "Te 5p": 15, "Cu 3d": 6, "Te 5s": 2, "Ge 4s": 2, "the rest": 6}}, "ground_state": {"method": "r²SCAN+rVV10", "program": "our DFT code", "energy_above_hull_meV_per_atom": 128, "magnetic_order": "none"}, "notes_on_the_results": {"notes": ["Part of Y 4d lies far down, among the s bands, which pull its lower mark down to −9.5 eV, and can pull its centre too, which comes out at −2.90 eV, so neither is given as a value.", "Part of Ge 4p lies far down, among the s bands, which pull its lower mark down to −9.5 eV, and can pull its centre too, which comes out at −3.73 eV, so neither is given as a value."]}, "run_times": {"this_property": ["Our DFT code, r²SCAN+rVV10 single point with density of states (24 atoms, 63 k-points, 325-point k-mesh for the density of states): 3.1 min on 16 vCPUs (Intel Xeon)."]}}